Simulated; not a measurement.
{"material": "amorphous As₃₉Te₃₄S₂₇", "family": "infrared chalcogenide glasses", "design": {"base": "As", "second": "S", "second_percent": 27, "third": "Te", "third_percent": 34, "fourth": null, "fourth_percent": 0}, "nominal_atomic_percent": {"As": 39.0, "S": 27.0, "Te": 34.0}, "method": "One cell of this glass, which learned potentials quenched from the melt and DFT then relaxed. One cell's values scatter about the glass's. The melts were cooled under a load, which was chosen to bring six trial glasses near their measured densities. So fast a quench leaves more disorder than a real glass has, and the composition may really crystallise or unmix. VASP then calculated the cells in r²SCAN+rVV10 at one k-point, without spin. A cell counts as relaxed if no force is over 0.15 eV/Å. A learned potential proposes how the ions follow a strain or a field, and directions in which it slides are pinned. That can leave one cell's modulus a fifth too high. The moduli are Voigt's averages, an upper bound. Neighbours are counted within 0.4 Å of the sum of their covalent radii but not across four-membered rings, and their means are over the atoms. The mean bond length averages each kind of bond's median. The formation energy is from the elements' crystals and molecules, whose runs had their own cutoff and k-meshes, with no correction. The electrons' responses are plain r²SCAN's. The spectrum is of independent electrons on a finer mesh, with the empty bands raised by HSE06's shift. Tauc's line is fitted where α is 100,000 to 400,000 per cm. The index is at 1550 nm, from that spectrum alone. The index leaves out the defects' absorption, below the Tauc gap or under 0.25 eV in r²SCAN. A nearly gapless cell's index can be a fifth from the others'.", "check_against_measurements": {"summary": "Against measurements on chalcogenide films and glasses, this method's mean error, and its root-mean-square error in a change, were: density 3% low and 4% (32 cases, and 1 with no value); Young's modulus 14% low and 20% (32 cases); index 7% high and 11% (18 cases); dielectric constant κ 4% high and 24% (8 cases, and 2 with no value); Tauc gap 22% low and 29% (27 cases). Over amorphous materials of all sorts, they were 1% high and 2% for 50 bond lengths, and 1% high and 13% for 53 coordination numbers. Between like materials the Tauc gap did no better than predicting no change. There were too few cases to judge dielectric constant κ. No formation energy or thermal conductivity was compared.", "properties": {"density": {"bar": "met", "least_change_taken_as_resolved": "10%"}, "Young's modulus": {"bar": "missed, with an error in a change of 20%, against a bar of 13% and 44% for predicting no change", "least_change_taken_as_resolved": "22%"}, "refractive index": {"bar": "missed, with an error in a change of 11%, against a bar of 3.5% and 22% for predicting no change", "least_change_taken_as_resolved": "13%"}, "mean bond length": {"bar": "missed, with an error in a change of 2.7% among films, against a bar of 2% and 22% for predicting no change", "least_change_taken_as_resolved": "4%"}, "mean coordination number": {"bar": "missed, with an error in a change of 13% (15% among films), against a bar of 10% and 69% for predicting no change", "least_change_taken_as_resolved": "17%"}}, "failed": {"Tauc gap, between like materials": "an error in a change of 29%, against a bar of 9% and 24% for predicting no change"}}, "atoms_in_the_cell": {"As": 40, "S": 28, "Te": 35}, "density_g_per_cm3": 4.494, "youngs_modulus_gpa": 16.575, "mean_coordination": 2.388, "mean_bond_length_angstrom": 2.488, "formation_energy_ev_per_atom": 0.034, "bulk_modulus_gpa": 14.279, "shear_modulus_gpa": 6.343, "failures": [], "structure_from_the_learned_potential": {"cubic_cell_side_angstrom": 14.384, "positions_angstrom": {"As": [[10.918, 10.89, 2.005], [1.8, 4.781, 4.204], [9.875, 9.911, 11.943], [7.193, 14.379, 12.587], [6.847, 11.036, 5.946], [5.822, 3.739, 11.19], [5.716, 4.676, 6.269], [0.703, 7.69, 7.105], [12.843, 3.974, 5.316], [13.327, 0.725, 11.599], [10.832, 0.802, 4.071], [14.213, 9.766, 1.495], [9.644, 11.343, 4.086], [9.959, 7.589, 9.333], [0.215, 10.461, 9.319], [12.157, 0.926, 8.493], [13.68, 10.991, 7.038], [6.902, 3.291, 2.322], [10.193, 12.995, 7.384], [1.412, 12.305, 12.947], [1.265, 8.783, 4.939], [3.658, 3.057, 1.684], [3.475, 9.402, 2.135], [1.028, 2.591, 7.198], [10.805, 0.229, 0.158], [12.376, 6.852, 1.472], [11.561, 8.179, 13.907], [9.16, 13.227, 11.503], [3.331, 14.096, 0.397], [4.593, 10.449, 6.743], [1.581, 2.967, 11.768], [5.369, 14.039, 1.8], [1.526, 11.019, 5.94], [4.776, 2.127, 12.806], [3.229, 12.508, 11.252], [4.802, 1.524, 5.891], [6.01, 7.085, 11.521], [9.528, 2.902, 12.261], [2.72, 13.614, 3.999], [5.965, 7.695, 0.586]], "S": [[11.813, 13.101, 8.967], [5.075, 4.597, 2.643], [13.092, 8.821, 6.863], [1.994, 0.297, 2.107], [3.274, 1.391, 11.299], [8.965, 7.921, 11.357], [6.075, 8.773, 12.995], [12.957, 9.979, 13.974], [4.549, 12.443, 3.207], [2.853, 11.916, 0.279], [10.535, 12.763, 13.27], [11.005, 1.483, 11.303], [1.076, 12.048, 3.946], [1.513, 2.658, 4.96], [13.752, 4.102, 7.406], [0.025, 2.207, 10.285], [8.045, 11.236, 11.573], [12.545, 9.691, 3.045], [10.09, 0.863, 7.436], [1.662, 4.076, 2.027], [14.043, 5.601, 4.276], [5.312, 2.926, 7.605], [1.852, 9.097, 8.506], [5.663, 9.684, 1.708], [8.359, 1.556, 13.758], [3.56, 3.776, 13.892], [3.515, 10.282, 11.182], [0.15, 7.547, 1.427]], "Te": [[1.452, 9.726, 12.392], [0.267, 5.606, 12.754], [3.424, 14.23, 7.371], [11.606, 5.648, 9.984], [13.118, 1.236, 2.843], [3.826, 8.317, 4.611], [9.412, 8.998, 0.982], [8.545, 5.322, 2.223], [2.742, 4.969, 9.601], [5.484, 8.432, 8.281], [10.105, 9.106, 5.451], [3.47, 6.144, 7.203], [7.004, 5.16, 13.055], [7.943, 2.945, 4.752], [3.334, 6.734, 11.668], [10.858, 5.631, 5.78], [3.369, 7.182, 0.708], [7.159, 0.406, 5.554], [11.697, 12.813, 5.067], [9.601, 4.145, 7.804], [7.889, 2.398, 10.235], [13.985, 0.387, 6.651], [11.252, 9.874, 9.633], [9.236, 14.076, 2.281], [10.7, 3.528, 2.177], [12.562, 4.62, 0.076], [7.693, 10.283, 8.341], [0.264, 1.576, 13.67], [1.245, 12.885, 9.527], [7.582, 8.978, 4.358], [13.396, 7.452, 11.156], [5.462, 12.552, 8.395], [6.774, 12.555, 0.105], [13.083, 13.524, 1.073], [7.473, 6.076, 7.723]]}}, "structure_relaxed_by_dft": {"cubic_cell_side_angstrom": 14.564, "positions_angstrom": {"As": [[11.133, 11.048, 2.061], [1.907, 4.654, 4.212], [10.142, 10.008, 12.044], [7.237, 14.505, 12.717], [6.952, 11.016, 6.013], [6.0, 3.748, 11.281], [5.771, 4.893, 6.394], [0.723, 7.845, 7.176], [13.072, 3.976, 5.294], [13.512, 0.841, 11.672], [10.685, 1.409, 3.805], [14.429, 9.945, 1.708], [9.665, 11.438, 4.039], [10.124, 7.637, 9.474], [0.266, 10.607, 9.372], [12.357, 0.793, 8.58], [13.877, 11.167, 7.123], [6.917, 3.195, 2.232], [10.15, 13.292, 7.437], [1.193, 12.46, 13.155], [1.226, 8.944, 4.991], [3.729, 3.107, 1.509], [3.476, 9.402, 2.046], [0.964, 2.516, 7.253], [10.966, 0.161, 0.168], [12.663, 7.016, 1.642], [11.802, 8.323, 14.252], [9.285, 13.305, 11.787], [3.199, 14.364, 0.574], [4.718, 10.775, 7.096], [1.592, 3.028, 11.968], [5.373, 14.119, 1.76], [1.572, 11.13, 6.047], [4.827, 2.196, 12.924], [3.106, 12.576, 11.576], [4.899, 1.626, 6.094], [6.185, 7.148, 11.599], [9.654, 2.796, 12.356], [2.961, 13.591, 4.171], [6.033, 7.749, 0.492]], "S": [[11.82, 13.177, 8.998], [5.107, 4.533, 2.63], [13.296, 8.972, 6.973], [2.221, 0.407, 2.518], [3.255, 1.434, 11.486], [9.296, 7.965, 11.595], [6.241, 8.827, 13.076], [13.17, 10.142, 14.345], [4.638, 12.422, 3.087], [2.517, 12.24, 0.45], [10.469, 12.786, 13.672], [11.17, 1.257, 11.562], [1.196, 12.183, 4.045], [1.428, 2.566, 5.002], [13.807, 3.978, 7.443], [0.011, 2.388, 10.416], [8.239, 11.264, 11.767], [12.713, 9.88, 3.217], [10.361, 0.996, 7.482], [1.711, 3.998, 1.997], [14.399, 5.617, 4.405], [5.532, 3.086, 7.706], [1.909, 9.213, 8.573], [5.67, 9.709, 1.638], [8.443, 1.529, 13.855], [3.661, 3.916, 13.909], [3.377, 10.35, 11.525], [0.244, 7.735, 1.593]], "Te": [[1.302, 9.839, 12.776], [0.357, 5.91, 12.866], [3.543, 0.08, 7.753], [11.927, 5.81, 9.918], [13.231, 1.336, 2.848], [3.761, 8.407, 4.534], [9.628, 9.123, 1.044], [8.624, 5.183, 2.222], [2.945, 5.069, 9.621], [5.623, 8.928, 8.804], [10.066, 9.17, 5.379], [3.44, 6.108, 7.118], [7.174, 5.186, 13.117], [7.903, 2.83, 4.675], [3.488, 6.872, 11.653], [11.087, 5.698, 5.636], [3.444, 7.248, 0.487], [7.151, 0.33, 5.629], [11.482, 12.982, 5.158], [9.66, 4.357, 7.702], [8.057, 2.408, 10.284], [14.183, 0.262, 6.731], [11.4, 9.969, 9.653], [9.347, 14.328, 2.26], [10.844, 3.412, 1.993], [12.976, 4.96, 0.006], [7.909, 10.488, 8.426], [0.178, 1.674, 13.825], [1.331, 13.001, 9.631], [7.417, 8.75, 4.758], [13.627, 7.663, 11.152], [5.57, 12.896, 8.514], [6.707, 12.666, 14.56], [13.175, 13.686, 1.235], [7.555, 6.204, 7.9]]}}, "run_times": ["melt and quench on a learned NEP in LAMMPS, and an anneal on PET-MAD-S 1.6, 6 runs (97 to 103 atoms): 1,058 to 1,475 s each on 4 vCPUs (AMD EPYC).", "r²SCAN+rVV10 relaxation in VASP, 6 runs (97 to 103 atoms): 877 to 2,778 s each on 16 vCPUs (AMD EPYC).", "r²SCAN response to a field in VASP, 2 runs (97 atoms): 3,555 to 9,078 s each on 16 vCPUs (AMD EPYC).", "r²SCAN+rVV10 force constants in VASP (97 atoms): 652 s on 16 vCPUs (AMD EPYC).", "r²SCAN+rVV10 elastic constants in VASP, 6 runs (97 to 103 atoms): 697 to 2,012 s each on 16 vCPUs (AMD EPYC, Intel Xeon).", "HSE06 levels in VASP, 4 runs (97 to 103 atoms): 262 to 375 s each on 16 vCPUs (AMD EPYC, Intel Xeon).", "r²SCAN optical spectrum in VASP, 4 runs (97 to 103 atoms): 617 to 1,467 s each on 16 vCPUs (AMD EPYC).", "r²SCAN response to a field in VASP, with no result, 2 runs: 89 to 8,103 s each on 16 vCPUs (AMD EPYC, Intel Xeon)."]}